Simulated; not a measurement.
{"formula": "Ni2AgZn3", "space_group": "P4/mmm", "property": "Bader charges", "method": {"name": "r²SCAN, with Bader's analysis of the density", "program": "our DFT code", "known_error": "In our tests on over 100 crystals, our DFT code's and VASP's mean charges of an element differed by 0.01 e in the median, and by about 0.3 e at most, in perchlorates, where our DFT code's match a calculation with all the electrons."}, "notes": ["A Bader charge is not an oxidation state: in a salt it's usually smaller, and in an alloy it also counts how the atoms share the space.", "Our own script averages the atoms' charges, and gives any maximum of the density on a bond between two like atoms of a non-metal or metalloid to those atoms.", "Electrons between the atoms, as in an electride, count as an atom's unless the density has a maximum there."], "structure": {"cell": {"a": 2.736, "c": 10.342}, "sites": [["Ni", "2g", 0, 0, 0.3493], ["Ag", "1a", 0, 0, 0], ["Zn", "1d", 0.5, 0.5, 0.5], ["Zn", "2h", 0.5, 0.5, 0.1988]], "relaxed_in": "r²SCAN", "starting_structure": "a calculated one from the Alexandria database"}, "values": {"mean_charges_e": {"Ni": -0.25, "Ag": -0.2, "Zn": 0.24}, "mean_basin_volumes_Å3": {"Ni": 12.3, "Ag": 17.0, "Zn": 12.0}}, "ground_state": {"method": "r²SCAN", "program": "our DFT code", "energy_above_hull_meV_per_atom": 19, "magnetic_order": "none"}, "run_times": {"this_property": ["Our DFT code, r²SCAN single point with Bader charges (6 atoms, 1,176 k-points): 16 s on 4 vCPUs (AMD EPYC)."]}}